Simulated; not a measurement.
{"formula": "Rb2LiYBr6", "space_group": "Fm-3m", "property": "effective masses", "method": {"name": "r²SCAN+rVV10 without spin–orbit coupling or phonons, as the bare bands' conductivity masses, averaged over each edge's carriers at 300 K", "program": "The DFT code and BoltzTraP2 26.3.1", "known_error": "In our tests against HSE06 with spin–orbit coupling, r²SCAN's mean masses were 8% off for the electrons of 12 semiconductors and 13% off for the holes of nine, which were mostly too light."}, "notes": ["The distance to the next band is the least at one k-point, among the states within 0.1 eV of the edge.", "Spin–orbit coupling splits a degenerate valence top, and in our tests on nine cubic crystals made the holes' density-of-states mass 1.8 times lighter.", "The remaining notes are on the crystal's structure and ground state.", "The gap of a halide in r²SCAN+rVV10 is typically 25 to 35% too narrow, by our tests."], "structure": {"cell": {"a": 10.857}, "sites": [["Rb", "8c", 0.25, 0.25, 0.25], ["Li", "4a", 0, 0, 0], ["Y", "4b", 0.5, 0.5, 0.5], ["Br", "24e", 0.2459, 0, 0]], "relaxed_in": "r²SCAN+rVV10", "starting_structure": "a calculated one from the Materials Project"}, "values": {"electron_mass_mₑ": 1.7, "electron_density_of_states_mass_mₑ": 4.0, "effective_density_of_conduction_states_at_300_K_per_cm3": 2e+20, "conduction_bottom_at": "Γ", "distance_to_the_next_conduction_band_eV": 0.0, "hole_mass_mₑ": 1.5, "hole_density_of_states_mass_mₑ": 6.3, "effective_density_of_valence_states_at_300_K_per_cm3": 3.9e+20, "valence_top_at": "Γ", "distance_to_the_next_valence_band_eV": 0.0}, "ground_state": {"method": "r²SCAN+rVV10", "program": "dft", "energy_above_hull_meV_per_atom": 11, "magnetic_order": "none"}, "notes_on_the_results": {"notes": ["Three bands meet at the conduction bottom, to within 5 meV.", "Three bands meet at the valence top, to within 5 meV.", "The remaining notes are on the crystal's structure and ground state.", "Another structure of this formula, one from Alexandria in space group P2_1/c, lies 10 meV per atom below the crystal."]}, "run_times": {"this_property": ["r²SCAN+rVV10 single point with band energies, 3 runs (10 atoms, 3×3×3 k-mesh): from 5 s (bands at 11 k-points) to 7 s (bands at 16 k-points) on 4 vCPUs, summing to 18 s.", "r²SCAN+rVV10 single point with band energies, 4 runs (10 atoms, 3×3×3 k-mesh): from 9 s (bands at 76 k-points) to 42 s (bands at 320 k-points) on 16 vCPUs (Intel Xeon), summing to 82 s.", "BoltzTraP2, band interpolation and Boltzmann transport (10 atoms, 10 bands, 253 irreducible k-points): 11 s on 4 vCPUs (Intel Xeon).", "Together these used 24 vCPU-minutes."]}}